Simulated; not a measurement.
{"formula": "Li2RhCl6", "space_group": "P2_1/c", "property": "band gap", "method": {"name": "HSE06, without phonons or spin–orbit coupling", "program": "dft", "known_error": "In our one test on a magnet of a 4d or 5d metal HSE06's gap was about 2 eV wider than the measured one, and in 44 magnetic insulators of 3d metals it missed by 0.7 eV on average."}, "notes": ["Whether the gap is direct is judged in the zone of the magnetic cell, which is twice as large as the crystal's primitive cell and folds its bands.", "An atomic sphere holds only a third to three quarters of a 4d or 5d ion's spin.", "The remaining notes are on the crystal's structure and ground state.", "r²SCAN can choose the wrong magnetic order, or give one to a crystal that really has none."], "caution": "The crystal's structure or ground state is in some doubt; see the notes after the results.", "structure": {"cell": {"a": 6.183, "b": 6.636, "c": 11.254, "beta": 122.32}, "sites": [["Li", "4e", 0.3498, 0.1383, 0.8436], ["Rh", "2a", 0, 0, 0], ["Cl", "4e", 0.0946, 0.2061, 0.4299], ["Cl", "4e", 0.2423, 0.6788, 0.4301], ["Cl", "4e", 0.3676, 0.0395, 0.2242]], "relaxed_in": "r²SCAN", "starting_structure": "a calculated one from the Alexandria database"}, "values": {"band_gap_eV": 1.49, "gap_type": "direct", "least_direct_gap_eV": 1.49, "sizes_of_the_largest_moments_within_atomic_spheres_μB": {"Rh": 0.61}}, "ground_state": {"method": "r²SCAN", "program": "dft", "energy_above_hull_meV_per_atom": 50, "band_gap_eV": 0.33, "magnetic_order": "antiferromagnetic", "kind_of_order_is_decided_in_this_method": false}, "notes_on_the_results": {"notes": ["The remaining notes are on the crystal's structure and ground state.", "The crystal's relaxation moved far from the starting structure.", "Started from a learned potential's guess instead, DFT relaxes the crystal into another form, with space group Pnnm and 20.98 Å³ per atom, which is 11 meV per atom lower, and which the energy above the hull doesn't count.", "The ground state leaves out spin–orbit coupling, which is strong on Rh, and can change or remove the moments, and with them the order and any gap."]}, "run_times": {"this_property": ["HSE06 single point with band energies (36 atoms, 12 k-points, bands at 8 k-points, spin-polarised): 2.1 min on 32 vCPUs (Intel Xeon)."]}}